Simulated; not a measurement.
{"formula": "BiMn2PtO8", "space_group": "Cmmm", "property": "relaxed structure and formation energy", "method": {"name": "r²SCAN+U (U = 1.7 eV on Mn)", "program": "dft", "known_error": "On oxides and halides with a U in our tests, it missed measured formation enthalpies by 0.03 eV per atom and volumes by 1% on average. Its competing phases and elements may have used any of our builds. Put on one zero, their energies agreed within 0.13 meV per atom in nine of ten, but about one magnetic run in fifty ended in another state."}, "notes": ["A learned potential took the relaxation's first steps, and DFT finished it. No distortion of lower symmetry was looked for, except any that an order of spins or orbitals brings, so the crystal may be unstable against one.", "The values with spin–orbit coupling rest on a further run, with no atom moved and the spins started along c. All the others leave it out. In our tests on four compounds of Pb, formation energies lay 0.12 eV per atom below measured enthalpies on average without the coupling, and 0.03 below with it.", "The hull is built from a list of measured and predicted phases of these elements, in the same method. Most of those were relaxed by a learned potential and then loosely by DFT, which in a few left the potential's cell as it was.", "The energies of the metals with a U, and of O₂, F₂ and Cl₂, each have a shift that is fitted to measured formation enthalpies.", "The states at the Fermi level are averaged over about 0.1 eV.", "A label such as O1 counts that element's sites, in the structure's order.", "The formation energy is relative to rhombohedral Bi, Mn's fitted energy, fcc Pt and O₂'s fitted energy.", "Our list of phases has no other structure of this formula, so none was compared.", "r²SCAN+U can choose the wrong magnetic order, or give one to a crystal that really has none."], "caution": "Some of these results are doubtful; see the notes after them.", "values": {"formation_energy_eV_per_atom": -1.338, "energy_above_hull_meV_per_atom": 93, "band_gap_eV": 0.0, "states_at_fermi_level_per_eV_per_atom": 0.09, "unenhanced_sommerfeld_coefficient_mJ_per_K2_per_mol_of_atoms": 0.22, "density_g_per_cm3": 8.06, "volume_Å3_per_atom": 11.02, "magnetic_order": "ferromagnetic", "kind_of_order_is_decided_in_this_method": true, "net_moment_μB_per_formula_unit": 7.0, "formation_energy_with_spin_orbit_eV_per_atom": -1.307, "band_gap_with_spin_orbit_eV": 0.0, "states_at_fermi_level_with_spin_orbit_per_eV_per_atom": 0.09, "dimensions_of_bonding": 3, "is_polar": false, "nearest_neighbours_Å": {"Mn–O": 1.91, "Pt–O": 1.99, "Bi–O": 2.09}, "neighbours": {"Bi": "6 O (2 at 2.09 and 4 at 2.12 Å) [BiO₆ octahedron, angles 76 to 104°]", "Mn": "6 O (2 at 1.91, 2 at 1.95 and 2 at 2.01 Å) [MnO₆ octahedron, angles 70 to 106°]", "Pt": "6 O (4 at 1.99 and 2 at 2.01 Å) [PtO₆ octahedron, angles 82 to 98°]", "O1": "2 Mn at 2.01 Å and 1 Bi at 2.09 Å", "O2": "2 Mn at 1.95 Å and 1 Pt at 2.01 Å", "O3": "1 Mn at 1.91 Å, 1 Pt at 1.99 Å and 1 Bi at 2.12 Å"}, "shortest_distances_of_other_pairs_Å": {"Mn–Mn": 3.03, "Bi–Pt": 3.16, "Mn–Pt": 3.56, "Bi–Mn": 3.62}, "lowest_mixture_of_other_formulas": [{"formula": "MnO2", "space_group": "P4_2/mnm", "share_of_atoms": 0.5, "formation_energy_eV_per_atom": -1.836, "structure_is_from": "the Materials Project"}, {"formula": "Bi3Pt3O11", "space_group": "Pn-3", "share_of_atoms": 0.472, "formation_energy_eV_per_atom": -1.087, "structure_is_from": "the Materials Project"}, {"formula": "O2", "share_of_atoms": 0.028}], "energy_above_that_mixture_meV_per_atom": 93}, "structure": {"cell": {"a": 6.446, "b": 6.486, "c": 6.327}, "sites": [["Bi", "2a", 0, 0, 0], ["Mn", "4l", 0, 0.5, 0.2607], ["Pt", "2d", 0, 0, 0.5], ["O", "4i", 0, 0.3221, 0], ["O", "4j", 0, 0.3106, 0.5], ["O", "8o", 0.2035, 0, 0.2632]], "relaxed_in": "r²SCAN+U (U = 1.7 eV on Mn)", "before_relaxation": {"source": "a calculated one from the Alexandria database", "space_group": "Cmmm", "cell": {"a": 6.559, "b": 6.582, "c": 6.465}, "sites": [["Bi", "2a", 0, 0, 0], ["Mn", "4l", 0, 0.5, 0.2605], ["Pt", "2d", 0, 0, 0.5], ["O", "4i", 0, 0.3232, 0], ["O", "4j", 0, 0.3075, 0.5], ["O", "8o", 0.2022, 0, 0.2658]]}}, "notes_on_the_results": {"notes": ["Through its 6 O, Bi shares edges with 2 Pt, and corners with 8 Mn. Through its 6 O, Mn shares edges with 2 Mn, and corners with 4 Bi and 4 Pt. Through its 6 O, Pt shares edges with 2 Bi, and corners with 8 Mn.", "Occupations of the d shells' natural orbitals, out of 1 for each spin, with U = 1.7 eV on Mn: Mn, majority 0.99 × 3, 0.72, 0.53 and minority 0.24, 0.23, 0.12, 0.10, 0.05.", "The electrons with a U may settle in several states, and this is the lowest that a search found in this cell.", "The crystal comes out as a metal with its U, which suits insulators: a U favours moments, and an order of charges or orbitals that would open a gap can be missed."]}, "run_times": {"relaxation_and_ground_state": ["The learned potential PET-OMat, first guess at the structure, which DFT may not use (12 atoms): 10 s on 4 vCPUs (AMD EPYC).", "r²SCAN+U single point, 9 runs (12 atoms, spin-polarised): from 9 s (32 k-points, light settings) to 25 s (192 k-points, light settings) on 4 vCPUs (AMD EPYC), summing to 2.5 min.", "r²SCAN+U single point, 15 runs (spin-polarised): from 9 s (24 atoms, 5×5×5 k-mesh, light settings) to 68 s (48 atoms, 192 k-points) on 16 vCPUs (AMD EPYC), summing to 5.2 min.", "r²SCAN+U search for the lowest filling of the orbitals, 2 runs (12 atoms, 32 k-points, spin-polarised, light settings): 12 to 15 s each on 4 vCPUs (AMD EPYC).", "r²SCAN+U relaxation, 5 runs (spin-polarised): from 19 s (12 atoms, 256 k-points, 6 steps) to 68 s (48 atoms, 64 k-points, 5 steps) on 16 vCPUs (AMD EPYC), summing to 3.1 min.", "r²SCAN+U single point with band energies, 2 runs (12 atoms, 768 k-points, spin-polarised): 15 s (bands at 4 k-points) and 24 s (bands at 260 k-points) on 16 vCPUs (AMD EPYC).", "r²SCAN+U single point with density of states (12 atoms, 245 k-points, 1,960-point k-mesh for the density of states, spin-polarised): 19 s on 16 vCPUs (AMD EPYC).", "r²SCAN+U+SOC single point with density of states (12 atoms, 245 k-points, 1,960-point k-mesh for the density of states): 56 s on 16 vCPUs (AMD EPYC).", "Together these used 2.9 vCPU-hours."]}}